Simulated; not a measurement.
{"formula": "AuSn4As3", "space_group": "R3m", "property": "one free layer's structure and bands, and the energy to peel it off the crystal", "method": {"name": "r²SCAN+rVV10", "program": "dft", "known_error": "In our tests its exfoliation energies lay within the wide scatter of measurements for three crystals and 35% under the one measurement for a fourth, and of gapless layers only graphene has been compared, whose work function it put 0.3 eV too low."}, "notes": ["The layer is polar, so its work functions are for its lower face and then its upper one, by the heights in its structure.", "The layer's values leave out spin–orbit coupling.", "The layer was relaxed with about 14 Å of vacuum between its images, keeping its symmetry, and wasn't tested for distortions or unstable vibrations. Its cell is converged to about 0.3% by its stress, with any steps made between relaxations in fixed cells.", "The space group and the ground state are the bulk crystal's, as are the sizes of the errors in the later notes, though their warnings about the method hold for the layer too."], "caution": "Some of these results are doubtful; see the notes after them.", "values": {"exfoliation_energy_meV_per_Å2": 12.8, "exfoliation_energy_meV_per_atom": 23, "exfoliation_energy_from_a_better_stacking_meV_per_Å2": 32.0, "layer_band_gap_eV": 0.0, "layer_states_at_fermi_level_per_eV_per_atom": 0.23, "layer_work_function_eV": [4.58, 4.39], "layer_step_in_vacuum_level_eV": 0.18, "layer_magnetic_order": "none", "layer_thickness_between_outermost_nuclei_Å": 13.05, "layer_strain_when_freed_percent": 0.0, "layer_spacing_in_the_crystal_Å": 16.86, "shortest_contact_between_layers_Å": 3.8}, "structure": {"free_layer": {"layer_group_in_its_standard_setting": "p3m1", "cell": {"a": 4.068, "b": 4.068, "gamma": 120.0}, "columns": ["element", "x", "y", "height_Å"], "atoms": [["Au", 0.0, 0.0, -1.309], ["Sn", 0.6667, 0.3333, -6.524], ["Sn", 0.3333, 0.6667, -2.574], ["Sn", 0.0, 0.0, 1.35], ["Sn", 0.6667, 0.3333, 5.322], ["As", 0.3333, 0.6667, -5.194], ["As", 0.6667, 0.3333, 2.644], ["As", 0.3333, 0.6667, 6.524]], "relaxed_in": "r²SCAN+rVV10"}, "bulk_crystal": {"cell": {"a": 4.068, "c": 50.571}, "sites": [["Au", "3a", 0, 0, 0], ["Sn", "3a", 0, 0, 0.0525], ["Sn", "3a", 0, 0, 0.3083], ["Sn", "3a", 0, 0, 0.5634], ["Sn", "3a", 0, 0, 0.7978], ["As", "3a", 0, 0, 0.2563], ["As", "3a", 0, 0, 0.4884], ["As", "3a", 0, 0, 0.7447]], "relaxed_in": "r²SCAN+rVV10", "starting_structure": "a calculated one from the Alexandria database"}}, "ground_state": {"method": "r²SCAN+rVV10", "program": "dft", "energy_above_hull_meV_per_atom": 107, "magnetic_order": "none"}, "notes_on_the_results": {"notes": ["By an estimate from runs of rigid layers, the crystal would gain 19.2 meV/Å² by sliding its layers to another stacking.", "The shortest contact between the crystal's layers is Sn–As, which may be partly a chemical bond, unlike those in the van der Waals crystals of our tests."]}, "run_times": {"this_property": ["r²SCAN+rVV10 single point, 23 runs (8 atoms): from 12 s (196 k-points, spin-polarised, cell with vacuum) to 70 s (784 k-points) on 16 vCPUs, summing to 15 min.", "r²SCAN+rVV10 single point, 2 runs (8 atoms, 196 k-points, cell with vacuum): 21 to 22 s each on 4 vCPUs (Intel Xeon).", "r²SCAN+rVV10 relaxation in a fixed cell (8 atoms, 196 k-points, cell with vacuum, 4 steps): 13 s on 16 vCPUs (Intel Xeon).", "r²SCAN+rVV10 single point with band energies (8 atoms, 196 k-points, bands at 104 k-points, cell with vacuum): 28 s on 16 vCPUs (Intel Xeon).", "Together these used 4.3 vCPU-hours."]}}